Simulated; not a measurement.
{"formula": "MnNb2Te6", "space_group": "C2/m", "property": "altermagnetism and spin splitting", "method": {"name": "r²SCAN+rVV10", "program": "dft", "known_error": "Its classing of a given order agreed with a second analysis for all 137 antiferromagnets in our tests, so it is as sure as the calculated order and structure."}, "notes": ["These values belong to the calculated collinear order, which may well not be the real one, and another order would have others.", "In the calculated order, spins are opposed in half of the Mn–Mn pairs at 3.65 Å. The real crystal's pattern can be another.", "The values leave out spin–orbit coupling.", "The remaining notes are on the crystal's structure and ground state.", "A non-collinear magnetic order, of which none was calculated, may be lower.", "r²SCAN+rVV10 can give a metal moments that are too large, or that the real one lacks, and can choose the wrong order."], "caution": "The crystal's structure or ground state is in some doubt; see the notes after the results.", "structure": {"cell": {"a": 14.665, "b": 3.65, "c": 9.338, "beta": 106.23}, "sites": [["Mn", "2a", 0, 0, 0], ["Nb", "4i", 0.3109, 0, 0.6304], ["Te", "4i", 0.0351, 0, 0.3008], ["Te", "4i", 0.3257, 0, 0.3413], ["Te", "4i", 0.3601, 0, 0.9538]], "relaxed_in": "r²SCAN+rVV10", "starting_structure": "a calculated one from the Alexandria database"}, "values": {"is_altermagnet": false, "largest_spin_moment_within_a_sphere_μB": 3.5}, "ground_state": {"method": "r²SCAN+rVV10", "program": "dft", "energy_above_hull_meV_per_atom": 28, "magnetic_order": "antiferromagnetic"}, "notes_on_the_results": {"notes": ["It isn't an altermagnet, since a translation takes one spin's atoms to the other's, which makes the two spins' bands the same at every k-point. None of the orders that were searched is one.", "The remaining notes are on the crystal's structure and ground state.", "In its magnetic order, a distortion shifts atoms by up to 0.03 Å, which is averaged out in the structure that is given."]}}